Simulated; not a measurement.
{"formula": "MgAl2O4", "space_group": "Cmcm", "property": "point defect", "of": {"defect": "Mg on Al's site"}, "method": {"name": "DD-RSH-CAM supercell at one k-point, with the atoms held where r²SCAN left them after a search in PBEsol, and corrected for its size", "program": "VASP 6.6.1, with our DFT code for the band gap and the permittivities, and pydefect 0.10.1 for the correction", "known_error": "This sort of defect wasn't checked systematically, but donors' levels deeper than 0.1 eV were 0.4 eV from measured ones on average, and anion vacancies' 0.2 eV."}, "notes": ["Charges from +1 to −1 were calculated, in a supercell of 112 atoms whose images lie 10.7 Å apart. There, at one mean-value k-point, away from Γ, VASP relaxed seven defect structures with PBEsol, and then, with r²SCAN, the best at each charge that the defect held. A relaxation stops, often at its first step in the second functional, once it is predicted to gain under 4 meV more in the first or 8 meV in the second, and that gain is counted. One that runs out of steps may have up to 50 meV left. The size correction (after Kumagai and Oba) uses a static permittivity of 11.5 to 18.4 by axis.", "VASP then ran DD-RSH-CAM on four of the defect's structures and on the perfect cell, with the atoms held. Those are the states that were stable in r²SCAN or might become so, and the hybrid hasn't tested any other charge. The valence-band top is the perfect cell's highest level, moved by r²SCAN's step from its k-point to the true top, and the gap of 9.1 eV is DD-RSH-CAM's by our DFT code. DD-RSH-CAM's share of exact exchange falls from 100% at short range to 32% at long range, which is the inverse of the crystal's electronic permittivity, and is half way between at 0.3 Å.", "This Mg has no valence electron left to give once the defect's charge is −1, so at +1 the further holes are on the host's atoms, some of which may have formed a new bond. Only the nearest neighbours are listed, so longer bonds may be left out.", "The remaining notes are on the crystal's structure and ground state.", "The gap in r²SCAN is typically 20 to 30% too narrow, by our tests."], "caution": "Some of these results are doubtful; see the notes after them.", "structure": {"cell": {"a": 2.775, "b": 9.17, "c": 9.372}, "sites": [["Mg", "4c", 0, 0.1113, 0.25], ["Al", "8f", 0, 0.3656, 0.0731], ["O", "4a", 0, 0, 0], ["O", "4c", 0, 0.4518, 0.25], ["O", "8f", 0, 0.2699, 0.6101]], "relaxed_in": "r²SCAN", "starting_structure": "a calculated one from the Open Quantum Materials Database"}, "values": {"host_band_gap_eV": 9.09, "stable_charges": [1, 0, -1], "further_charges_may_be_stable": true, "transition_levels": [{"charges": "+1/0", "above_valence_band_eV": 0.63, "below_conduction_band_eV": 8.47}, {"charges": "0/-1", "above_valence_band_eV": 1.98, "below_conduction_band_eV": 7.11}]}, "ground_state": {"method": "r²SCAN", "program": "our DFT code", "energy_above_hull_meV_per_atom": 97, "magnetic_order": "none"}, "notes_on_the_results": {"notes": ["As the Fermi level rises through the gap, the defect's charge goes from +1 to 0, then −1. (+1/0) lies 0.63 eV above the valence-band top and 8.47 eV below the conduction-band bottom. (0/−1) lies 1.98 eV above the valence-band top and 7.11 eV below the conduction-band bottom.", "Counting from the valence-band top, the study from r²SCAN's energies, in HSE06's gap of 7.1 eV, has (0/−1) at 1.47 eV. That puts (0/−1) 5.65 eV below HSE06's conduction-band bottom. That study's energy at a charge of 0 isn't plain r²SCAN's, whose self-interaction tends to spread a carrier. The trapped hole's energy is taken from its orbital, as calculated in the same structure without that carrier.", "At a charge of −1, it has 6 O at 1.94 to 2.06 Å, where Al had 6 O at 1.84 to 1.98 Å. At a charge of 0, with one unpaired electron and 80% of the atoms' spin on one O, it has 6 O at 1.98 to 2.04 Å, where Al had 6 O at 1.84 to 1.98 Å. At a charge of +1, it has 6 O at 1.90 to 2.08 Å, where Al had 6 O at 1.84 to 1.98 Å, and lies 0.3 Å off the site, and 2 O atoms have moved 0.6 to 0.7 Å off their sites.", "At a charge of +1, DD-RSH-CAM leaves a force of 1.7 eV/Å, net of any in the perfect cell, on an atom, so that state might gain up to some tenths of an eV by relaxing. With self-interaction taken out, the study in r²SCAN traps a hole 1.47 eV from the valence-band top, at a charge of 0. Methods can differ by half an eV or more on such a carrier, even on one structure.", "No starting structure put a second hole into the first one's distortion, so a state with two may lie lower than any here, which would deepen its level or add one.", "In the study in r²SCAN, the last hole at a charge of +1 is bound hardly more deeply, if at all, than one that traps itself in the perfect crystal, which gains 0.88 eV with its self-interaction avoided. So it may belong or pass to the host, and that charge may not be stable. In our tests on nine oxides of Zn, Cd or main-group metals, DD-RSH-CAM's gap was always wider than the measured one, by 0.7 eV on average. So this gap may be too wide, and levels may lie nearer one edge or both than is given.", "The remaining notes are on the crystal's structure and ground state.", "The crystal lies 97 meV per atom above another structure of this formula, a measured one (COD 9005807) in space group Fd-3m."]}, "run_times": {"this_property": ["Our DFT code, r²SCAN DFPT permittivity and Born charges with their ground state (14 atoms, 80 k-points, further k-points of its own for the field's response): 6 s on 16 vCPUs (AMD EPYC).", "Our DFT code, RPA@r²SCAN dielectric matrix at one q-point with its ground state (14 atoms, 5 k-points, 1,071 empty bands, 150 eV screening cutoff): 10 s on 16 vCPUs (AMD EPYC).", "Our DFT code, DD-RSH-CAM single point (14 atoms, 40 k-points): 15 s on 16 vCPUs (AMD EPYC).", "Our DFT code, DD-RSH-CAM's screened stand-in single point with band energies (14 atoms, 40 k-points, bands at 3 k-points): 24 s on 16 vCPUs (AMD EPYC).", "Our DFT code, r²SCAN single point (14 atoms, 80 k-points): 6 s on 4 vCPUs (AMD EPYC).", "Our DFT code, HSE06 single point with band energies (14 atoms, 40 k-points, bands at 3 k-points): 22 s on 16 vCPUs (AMD EPYC).", "Our DFT code, r²SCAN single point with band energies (14 atoms, 225 k-points, bands at 4 k-points): 14 s on 4 vCPUs (Intel Xeon).", "Our DFT code, r²SCAN DFPT Γ-point phonons, permittivity and Born charges with their ground state (14 atoms, 80 k-points, further k-points of its own for the field's response): 14 s on 16 vCPUs (AMD EPYC).", "pydefect, finite-size charge corrections, 16 runs: 2 to 3 s each on 4 vCPUs, summing to 37 s.", "Its runs, timed or not, include those on the perfect crystal, and the semilocal search for the defect's structures."]}}